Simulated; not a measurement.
{"formula": "RbPSe6", "space_group": "Pca2_1", "property": "orbital make-up of the electronic states", "method": {"name": "r²SCAN+rVV10, with Löwdin's projections of the states", "program": "our DFT code", "known_error": "In our tests on 61 crystals, our DFT code and VASP agreed within 0.05 eV on a centre and 1 point on a share nine times in ten, but another choice of orbitals often changes a share by 10 to 60% of itself, and typically moves a centre by 0.1 eV, or by 0.3 for an early metal's d and 0.7 for a metal's p."}, "notes": ["Our DFT code projects the states on free atoms' orbitals, made orthogonal by Löwdin's method, and our own script averages over energy, so counts and shares are approximate.", "A shell's centre is the mean energy of the middle 80% of its filled states, over all its element's atoms, and its marks are the means around their 10% and 90% points. Its count includes its share of the bonds, so a formally empty shell has one too.", "Energies are from the valence-band top, and states are counted down to −17 eV. A shell may have gaps between its marks, so its centre is a mean and needn't be a level. Weight in a distant band can pull a mark far out, and the centre too.", "The shares of the highest filled and the lowest empty state are means over any states that are degenerate with them. Those within 0.3 eV can differ, since a flatter band nearby can outweigh that state.", "The rest of the states lies in shells that aren't named, such as most elements' outer s, or in no orbital, as between the atoms. Most metals' empty p shells aren't projected on, so their neighbours' counts and shares take in part of that weight.", "These states are calculated without spin–orbit coupling, which would split Rb 4p and Se 4p.", "The remaining notes are on the crystal's structure and ground state.", "The gap in r²SCAN+rVV10 is typically 20 to 30% too narrow, by our tests."], "values": {"filled_shells": {"Rb 4p": {"electrons_per_atom": 6.0, "centre_eV": -10.22, "lower_mark_eV": -10.3, "upper_mark_eV": -10.1}, "P 3p": {"electrons_per_atom": 3.0, "centre_eV": null, "lower_mark_eV": null, "upper_mark_eV": -2.6}, "Se 4p": {"electrons_per_atom": 4.3, "centre_eV": -2.36, "lower_mark_eV": -6.3, "upper_mark_eV": -0.3}}, "shares_within_0.3_eV_of_the_valence_band_top_percent": {"Se 4p": 95, "P 3p": 1, "the rest": 4}, "shares_within_0.3_eV_of_the_conduction_band_bottom_percent": {"Se 4p": 81, "P 3p": 3, "the rest": 16}, "shares_of_the_highest_filled_state_percent": {"Se 4p": 95, "P 3p": 1, "the rest": 4}, "shares_of_the_lowest_empty_state_percent": {"Se 4p": 81, "P 3p": 1, "the rest": 18}}, "structure": {"cell": {"a": 11.792, "b": 6.852, "c": 11.414}, "sites": [["Rb", "4a", 0.1317, 0.185, 0], ["P", "4a", 0.1659, 0.7714, 0.3091], ["Se", "4a", 0.0833, 0.6735, 0.1348], ["Se", "4a", 0.1051, 0.2559, 0.6889], ["Se", "4a", 0.1246, 0.0749, 0.3384], ["Se", "4a", 0.1297, 0.9327, 0.6098], ["Se", "4a", 0.1354, 0.5629, 0.4477], ["Se", "4a", 0.1456, 0.7352, 0.7798]], "relaxed_in": "r²SCAN+rVV10", "starting_structure": "a measured one from the Crystallography Open Database"}, "ground_state": {"method": "r²SCAN+rVV10", "program": "our DFT code", "energy_above_hull_meV_per_atom": 0, "magnetic_order": "none"}, "notes_on_the_results": {"notes": ["Part of P 3p lies far down, among the s bands, which pull its lower mark down to −12.8 eV, and can pull its centre too, which comes out at −6.14 eV, so neither is given as a value.", "The highest energy at which Rb 4p holds most of the states is −10.12 eV, and the next band begins 1.35 eV above that."]}, "run_times": {"this_property": ["Our DFT code, r²SCAN+rVV10 single point with density of states (32 atoms, 36 k-points, 200-point k-mesh for the density of states): 4.2 min on 16 vCPUs (AMD EPYC)."]}}